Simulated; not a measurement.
{"formula": "Ru2MnSi", "space_group": "Fm-3m", "property": "relaxed structure and ground state", "method": {"name": "LAK", "program": "VASP 6.6.1", "in_general": "The crystal is relaxed with density functional theory in VASP, a plane-wave PAW code, using LAK, a meta-GGA functional, with spin. DFT starts from a learned potential's guess (PET-MAD or PET-OMat) where that lies near the starting structure, and from the starting structure too where the guess goes far. A few collinear magnetic orders are tried wherever a moment survives, and the relaxation keeps the starting symmetry unless such an order lowers it. All this is at 0 K, for perfectly ordered crystals, without zero-point energy, spin–orbit coupling, a Hubbard U or long-range dispersion forces. VASP gives the energies, forces and stresses, and our own optimiser moves the atoms and the cell, with the stress corrected for the finite cutoff."}, "values": {"volume_Å3_per_atom": 13.18, "density_g_per_cm3": 8.98, "formation_energy_eV_per_atom": -0.557, "band_gap_eV": 0.0, "magnetic_order": "antiferromagnetic", "net_spin_moment_μB_per_formula_unit": 0.0, "largest_atomic_spin_moment_μB": 3.51}, "structure": {"cell": {"a": 5.952}, "sites": [["Ru", "8c", 0.25, 0.25, 0.25], ["Mn", "4a", 0, 0, 0], ["Si", "4b", 0.5, 0.5, 0.5]], "relaxed_in": "LAK", "starting_structure": "a calculated one from the Materials Cloud three-dimensional crystals database, as copied in the data set Massive Atomic Diversity", "before_relaxation": {"space_group": "Fm-3m", "cell": {"a": 5.844}, "sites": [["Ru", "8c", 0.25, 0.25, 0.25], ["Mn", "4a", 0, 0, 0], ["Si", "4b", 0.5, 0.5, 0.5]]}}, "notes_on_the_results": {"notes": ["Relaxed Ru₂MnSi: space group Fm-3m, 4 atoms in the primitive cell, 13.18 Å³ per atom, 8.98 g/cm³", "Neighbours: Ru has 4 Mn at 2.58 Å, 4 Si at 2.58 Å and 6 Ru at 2.98 Å. Mn has 8 Ru at 2.58 Å and 6 Si at 2.98 Å. Si has 8 Ru at 2.58 Å and 6 Mn at 2.98 Å.", "Formation energy: −0.557 eV per atom, from hcp Ru (space group P6_3/mmc), antiferromagnetic δ-Mn (space group Im-3m, not its usual form) and Si (space group Fd-3m).", "Magnetism: antiferromagnetic, with no net moment. Spins are opposed in half of the Mn–Mn pairs at 4.21 Å and in all at 5.95 Å. The spins form alternating (111) layers, 3.4 Å apart. The moments within atomic spheres, whose radii are about 0.4 of each atom's shortest bond and so grow with it, are Ru ±0.11, Mn ±3.51 μB.", "This is the lowest state found from four collinear starts. On the structure relaxed from parallel spins, rougher runs with fewer k-points give the states these energies in meV per Mn, by the share of Mn–Mn pairs that are opposed: this order (half at 4.21 Å and all at 5.95 Å), −127; parallel, 0; 2/3 at 4.21 Å and none at 5.95 Å, +15.9; 2/3 at 4.21 Å and 1/3 at 5.95 Å, +36. With each relaxed and with the full k-points, this state lies 126 meV per Mn below parallel spins.", "Band gap (LAK): none, so it is a metal. The density of states at the Fermi level, averaged over about 0.1 eV, is 0.47 per eV per atom."]}, "run_times": {"this_calculation": ["VASP, LAK single point, 7 runs (spin-polarised, light settings): from 37 s (4 atoms, 5×5×5 k-mesh) to 19 min (16 atoms, 128 k-points) on 4 vCPUs, summing to 34 min.", "VASP, LAK single point (8 atoms, 500 k-points, spin-polarised): 6.7 min on 16 vCPUs (AMD EPYC).", "The learned potential PET-OMat, finite-difference Hessian to precondition DFT's relaxation, 4 runs: from 7 s (4 atoms) to 9 s (8 atoms) on 4 vCPUs (Intel Xeon), summing to 32 s.", "VASP, LAK relaxation (4 atoms, 7×7×7 k-mesh, spin-polarised, 4 steps): 4.3 min on 4 vCPUs (AMD EPYC).", "VASP, LAK relaxation, 3 runs (spin-polarised, 3 steps): from 4.0 min (4 atoms, 13×13×13 k-mesh) to 11 min (8 atoms, 500 k-points) on 16 vCPUs (Intel Xeon), summing to 24 min.", "VASP, LAK single point with band energies (8 atoms, 500 k-points, bands at 150 k-points, spin-polarised): 13 min on 16 vCPUs (AMD EPYC).", "Together these used 14 vCPU-hours."]}}